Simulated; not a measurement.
{"formula": "NbSeSCl2", "space_group": "P-1", "property": "Bader charges", "method": {"name": "r²SCAN+rVV10, with Bader's analysis of the density", "program": "our DFT code", "known_error": "In our tests on over 100 crystals, our DFT code's and VASP's mean charges of an element differed by 0.01 e in the median, and by about 0.3 e at most, in perchlorates, where our DFT code's match a calculation with all the electrons."}, "notes": ["A Bader charge is not an oxidation state: in a salt it's usually smaller, and in an alloy it also counts how the atoms share the space.", "Our own script averages the atoms' charges, and gives any maximum of the density on a bond between two like atoms of a non-metal or metalloid to those atoms.", "The remaining notes are on the crystal's structure and ground state.", "The gap in r²SCAN+rVV10 is typically 20 to 30% too narrow, by our tests."], "values": {"mean_charges_e": {"Nb": 1.81, "Se": -0.09, "S": -0.47, "Cl": -0.62}, "mean_basin_volumes_Å3": {"Nb": 12.2, "Se": 27.2, "S": 22.6, "Cl": 26.3}}, "structure": {"cell": {"a": 6.29, "b": 6.442, "c": 7.3, "alpha": 67.18, "beta": 67.19, "gamma": 60.82}, "sites": [["Nb", "2i", 0.1275, 0.2433, -0.0001], ["Se", "2i", 0.0754, 0.6003, 0.6644], ["S", "2i", 0.2535, 0.4619, 0.1281], ["Cl", "2i", 0.1707, 0.9802, 0.7809], ["Cl", "2i", 0.4155, 0.8526, 0.2197]], "relaxed_in": "r²SCAN+rVV10", "starting_structure": "a calculated one, made by putting other elements into a structure from the Materials Project or the Crystallography Open Database and relaxing it with the learned potential PET-OMat"}, "ground_state": {"method": "r²SCAN+rVV10", "program": "our DFT code", "energy_above_hull_meV_per_atom": 1, "magnetic_order": "none"}, "run_times": {"this_property": ["Our DFT code, r²SCAN+rVV10 single point with Bader charges (10 atoms, 180 k-points): 15 s on 16 vCPUs (Intel Xeon)."]}}